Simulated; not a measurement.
{"formula": "TlAsS2", "space_group": "P2_1/c", "property": "a calculation that gave no result", "of": "a U for most anions' p and metals' d shells, and the gap", "method": {"name": "ACBN0, starting from the crystal as relaxed in r²SCAN+rVV10", "program": "Octopus 16.4", "in_general": "ACBN0 gives most anions' p shells and most metals' filled or filling d shells a U, from their Hartree–Fock energy, self-consistently in PBEsol without spin–orbit coupling. Its orbitals aren't orthogonalised, which can change gaps by 1 eV. A magnet starts from its ground state's order, and its orbitals' states aren't searched. On 67 crystals, four magnetic, our tests missed measured gaps by 0.5 eV on average, and by up to 2.4. Our own scripts read the gaps from them."}, "notes": ["Its times may leave out other runs that it had begun."], "structure": {"cell": {"a": 6.097, "b": 11.36, "c": 12.3, "beta": 104.65}, "sites": [["Tl", "4e", 0.165, 0.1864, 0.0539], ["Tl", "4e", 0.2677, 0.5572, 0.8992], ["As", "4e", 0.2244, 0.6648, 0.1941], ["As", "4e", 0.4635, 0.0886, 0.8632], ["S", "4e", 0.1874, 0.5577, 0.6497], ["S", "4e", 0.2679, 0.0388, 0.681], ["S", "4e", 0.2788, 0.6851, 0.3754], ["S", "4e", 0.421, 0.2109, 0.3319]], "relaxed_in": "r²SCAN+rVV10", "starting_structure": "a measured one from the Crystallography Open Database"}, "notes_on_the_results": {"notes": ["The calculation was stopped at our limit on time or memory, which doesn't show that ACBN0 fails here."]}, "run_times": {"this_calculation": ["Octopus, PBEsol ACBN0 self-consistent DFT+U ground state, unfinished (32 atoms, 16 k-points, 36×68×72 real-space grid): 16 min on 32 vCPUs (Intel Xeon)."]}}